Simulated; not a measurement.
{"formula": "Lu2TiO5", "space_group": "Pnma", "property": "refractive index and optical absorption", "method": {"name": "r²SCAN by independent particles, moved to HSE06's gap, without excitons, local fields, phonons or spin–orbit coupling", "program": "dft", "known_error": "In our tests on 54 crystals with direct gaps over 1.2 eV, it missed the refractive index measured below the gap by 3% on average, while Abbe numbers were about a quarter too high, and absorption near the edge was often only half the measured."}, "notes": ["r²SCAN puts lutetium's filled 4f level too high, so it may form the valence top here or mix into it, where a real crystal's doesn't.", "The onsets share the error of HSE06's gap. In our tests on 35 oxides of early transition metals to which it gave over 4 eV, HSE06's gap was always wider than the measured one, mostly an edge of absorption, by 1.0 eV on average.", "The remaining notes are on the crystal's structure and ground state.", "In a wide-gap oxide of Ti, V, Nb, Ta, Mo or W, the gap in r²SCAN is typically 0 to 15% below the measured edge of absorption, by our tests."], "caution": "The crystal's structure or ground state is in some doubt; see the notes after the results.", "values": {"refractive_index_at_long_wavelengths": 2.07, "electronic_permittivity": 4.3, "refractive_index_at_589_nm": 2.12, "refractive_index_at_589_nm_by_polarisation": {"along a": 2.1, "along b": 2.18, "along c": 2.08}, "birefringence_at_long_wavelengths": 0.083, "birefringence_at_589_nm": 0.093, "abbe_number": 33, "onset_of_direct_absorption_at_1_per_μm_eV": 5.03, "onset_above_band_gap_eV": 0.18, "onset_of_direct_absorption_at_10_per_μm_eV": 5.18, "direct_absorption_at_589_nm_per_μm": 0, "efficiency_of_an_ideal_solar_cell_0.5_μm_thick_by_direct_absorption_percent": 0.0}, "structure": {"cell": {"a": 7.251, "b": 3.573, "c": 15.155}, "sites": [["Lu", "4c", 0.0883, 0.25, 0.0895], ["Lu", "4c", 0.1444, 0.25, 0.7342], ["Ti", "4c", 0.1236, 0.25, 0.426], ["O", "4c", 0.2808, 0.25, 0.3292], ["O", "4c", 0.3472, 0.25, 0.5019], ["O", "4c", 0.3919, 0.25, 0.1493], ["O", "4c", 0.4216, 0.25, 0.9537], ["O", "4c", 0.4146, 0.25, 0.679]], "relaxed_in": "r²SCAN", "starting_structure": "a calculated one from the Materials Project"}, "ground_state": {"method": "r²SCAN", "program": "dft", "energy_above_hull_meV_per_atom": 15, "magnetic_order": "none"}, "notes_on_the_results": {"notes": ["Every transition is moved up by 1.41 eV, which makes the least direct gap 4.89 eV, as in HSE06. The band gap in HSE06 is 4.85 eV, and without phonons nothing is absorbed between the two.", "The transition across r²SCAN's least direct gap, at Γ, is weak: its Kane energy 2|p|²/m is 0.08 eV, as a mean over polarisations (0.00 along a, 0.25 along b and 0.00 along c). That is summed over the 3 transitions within about 0.03 eV of the lowest. The first transition at that point whose mean Kane energy is 1 eV or more lies 0.40 eV higher.", "Some polarisation reaches 1 per μm at 4.93 eV, and at 5.16 eV all of them do, a spread of 0.23 eV. By axis, it is first reached at 5.08 eV along a, 4.93 eV along b and 5.16 eV along c.", "Up to 12 eV, the mean ε₂, smoothed by 0.1 eV, has peaks of 4.6 at 6.1 eV, 5.0 at 7.8 eV and 5.6 at 9.5 eV.", "The remaining notes are on the crystal's structure and ground state.", "The crystal lies 15 meV per atom above another structure of this formula, one from the Materials Project in space group Pnma too but with its atoms arranged differently."]}, "run_times": {"this_property": ["HSE06 single point with band energies (32 atoms, 18 k-points, bands at 6 k-points): 58 s on 16 vCPUs (AMD EPYC).", "r²SCAN single point with independent-particle optics (32 atoms, 40 k-points, 332 bands, k·p interpolation between the k-points): 4.6 min on 4 vCPUs (AMD EPYC).", "r²SCAN single point with independent-particle optics (32 atoms, 40 k-points, 1 k-point for the optics, 108 empty bands): 87 s on 4 vCPUs (AMD EPYC).", "Together these used 40 vCPU-minutes."]}}